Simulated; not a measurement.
{"material": "amorphous SiO₂/largely crystalline HfO₂ with an oxide layer of 75% Al and 25% Li", "family": "dipole layers between amorphous silica and largely crystalline hafnia", "design": {"dopant": "Al", "codopant": "Li", "share": 25}, "added_cations_1e14_per_cm2": {"Al": 5.44, "Li": 1.81}, "method": "Learned potentials made this structure. NEP89 quenched the two films, and PET-MAD relaxed them, and then, with every mass set to 25 u, melted the middle of the stack at 5000 K, held it at 3200 K for 4.5 ps, cooled it to 1400 K in 9 ps and then to 100 K, and relaxed it. r²SCAN at 500 eV (PAW, Γ point, dipole correction) then relaxed it for up to 12 steps, towards 0.12 eV/Å. Atoms tagged 0 stayed where the potentials put them, and those tagged 2 moved as one body. The undoped stacks' and crystalline oxides' values were calculated beforehand in the DFT code, with the same PAW files. A threshold shift is the vacuum step of a blank, which is the same stack with a layer of HfO₂, less this stack's.", "check_against_measurements": "This method missed its check: for six elements, differences between mean shifts were 0.32 V off, where 0.25 was allowed and predicting no change gives 0.44. That supports a large change's direction, and not its size. The other quantities are unchecked. Measured with Al alone, in other stacks: +40 mV for each 10¹⁴/cm² (Suarez-Segovia et al., IEEE Electron Device Letters), and +0.12 V for 0.56 nm of its oxide (Zheng et al., IEEE Transactions on Electron Devices, 2022). No measured shift was compared for Li.", "limits": "There is no silicon channel, gate metal or fixed charge, and the layer was put at the interface by hand. The potentials have no explicit long-range electrostatics. PET-MAD's energies favour large dipoles more than r²SCAN's do, so it probably exaggerates differences between layers. The slab's free faces can set its gap. The melt's height is fixed by an assumed volume for each oxide, which the added thickness mostly repeats.", "note": "This is one small glass. Its step scatters from glass to glass by 0.6 to 1.2 V, depending on the layer, so only the mean of many is a prediction. A state's shares are as the DFT code divides it among the atoms, and another division would give other shares.", "zero_of_the_shifts": "The blank only adds HfO₂ to HfO₂, which should shift nothing, yet its vacuum step lies 0.26 ± 0.05 V from that of the stack with no layer, for an unknown cause. So the zero of these shifts is unsure by about that much, and those from the blank were mostly more negative than the measured ones.", "threshold_shift_of_all_cells_V": {"mean": -0.305, "standard_error": 0.081, "cells": 128, "mean_from_the_stack_with_no_layer": -0.041}, "r2SCAN": {"vacuum_step_hafnia_less_silica_eV": -0.028, "slab_gap_eV": 4.143, "highest_filled_state_shares": {"Si": 0.0, "O": 0.95, "Hf": 0.04, "Al": 0.01, "Li": 0.0}, "lowest_empty_state_shares": {"Si": 0.26, "O": 0.69, "Hf": 0.02, "Al": 0.01, "Li": 0.02}, "threshold_shift_V": -1.451, "largest_force_left_eV_per_angstrom": 0.056, "dopants": {"Al": {"effective_coordination_number": 4.18, "oxygen_bond_angstrom": 1.811, "share_of_its_oxygens_on_Si": 0.43, "share_of_its_oxygens_on_Hf": 0.7}, "Li": {"effective_coordination_number": 2.34, "oxygen_bond_angstrom": 1.917, "share_of_its_oxygens_on_Si": 0.8, "share_of_its_oxygens_on_Hf": 0.4}}, "Si_O_Si_bridges": 40, "oxygens_on_one_Si": 16, "O_O_bonds": 0}, "structure_from_the_learned_potentials": {"cell_angstrom": [10.5, 10.5, 28.0], "elements": "Si O Si O O O O O O Si O O Si O O O Si O O O Si O O O Si O O O O O Si O Si Si Si Si Si Si O O O O O Si Si O O O Si O O Si O Si Si O O Si O Si O O O O Si O O O O O Si O O Hf O O O O O O O O Hf Hf O Hf O O Hf O O O O O O O O O Hf Hf Hf Hf Hf Hf Hf O Hf O O O O O Hf Hf Hf Hf O O O Hf O O O Hf O O O Hf O O O O O Hf Hf O O O O Hf O Hf O O O O Al O O O Al Al O Al O Li Al O O Li O Al", "tags": "001010011000010001111111000001010000111000110110110101100110010001101110211221221112112121212112221212111221111211212211222211222212122112121221111111111111111111", "positions_angstrom": [[4.132, 8.754, 5.977], [2.688, 8.373, 5.275], [8.489, 9.092, 15.553], [7.721, 10.191, 6.338], [7.323, 8.605, 14.358], [3.812, 10.216, 6.585], [1.936, 1.716, 6.095], [3.741, 7.9, 9.55], [2.131, 1.825, 10.766], [5.612, 3.394, 6.689], [0.353, 2.418, 8.185], [10.269, 0.332, 6.691], [8.254, 7.881, 8.512], [9.339, 2.752, 10.383], [8.756, 3.938, 7.947], [3.432, 5.638, 8.395], [9.342, 2.672, 8.778], [4.035, 3.975, 10.698], [4.688, 4.838, 13.02], [6.034, 2.318, 10.628], [4.161, 8.739, 10.891], [6.417, 5.022, 10.275], [1.465, 9.701, 16.052], [1.457, 6.849, 10.202], [0.407, 1.832, 6.647], [3.043, 1.366, 8.364], [9.001, 9.326, 8.495], [4.945, 4.82, 6.265], [0.233, 7.231, 5.596], [8.828, 8.874, 12.016], [9.237, 6.753, 6.035], [1.188, 10.204, 9.555], [8.638, 3.799, 6.32], [2.546, 6.866, 9.02], [3.883, 5.871, 6.84], [1.753, 7.31, 6.122], [1.9, 7.069, 11.809], [6.468, 1.865, 12.174], [3.638, 10.344, 10.664], [9.83, 2.774, 5.819], [2.514, 5.866, 5.945], [5.71, 3.415, 8.293], [2.281, 5.543, 12.184], [3.401, 4.358, 12.178], [7.04, 8.724, 6.119], [3.179, 8.044, 11.999], [9.781, 9.355, 14.46], [8.46, 1.379, 8.3], [5.524, 3.699, 9.944], [10.236, 3.272, 12.85], [4.424, 7.41, 6.865], [9.782, 8.301, 13.16], [5.634, 8.903, 5.315], [7.512, 6.002, 11.006], [9.022, 3.515, 11.838], [9.16, 6.843, 7.658], [8.917, 5.226, 5.607], [2.42, 0.672, 9.692], [7.95, 7.179, 9.918], [3.354, 1.25, 6.796], [6.888, 8.104, 7.64], [9.253, 6.893, 13.788], [7.098, 3.296, 6.023], [4.581, 2.198, 6.284], [8.854, 0.055, 7.45], [5.425, 3.762, 15.389], [5.062, 1.931, 13.036], [1.863, 7.658, 7.742], [6.988, 6.726, 12.35], [5.648, 8.828, 11.42], [4.792, 5.077, 14.617], [8.114, 7.74, 5.372], [9.156, 1.57, 22.671], [4.431, 1.775, 15.458], [3.275, 6.931, 17.449], [6.347, 1.568, 22.721], [9.157, 5.072, 22.668], [8.123, 8.759, 19.104], [1.417, 3.319, 20.909], [3.912, 8.568, 22.672], [3.131, 3.073, 16.787], [0.328, 2.825, 17.864], [1.503, 8.348, 17.538], [10.451, 10.317, 22.298], [6.054, 1.004, 15.943], [6.862, 4.865, 16.631], [3.907, 1.575, 22.667], [0.047, 7.62, 18.566], [7.784, 1.569, 21.198], [5.496, 1.554, 18.488], [3.948, 6.818, 20.712], [8.04, 5.038, 19.208], [9.163, 8.57, 22.671], [7.601, 3.012, 17.146], [2.677, 8.953, 19.046], [3.904, 5.072, 22.672], [6.346, 5.068, 22.722], [3.942, 3.326, 20.712], [9.903, 5.856, 15.459], [5.201, 6.819, 22.298], [3.17, 1.172, 12.379], [2.536, 5.07, 21.196], [9.082, 3.37, 18.509], [8.712, 6.935, 18.454], [4.893, 6.863, 18.578], [6.667, 3.319, 20.908], [10.454, 6.819, 22.293], [2.672, 4.746, 18.89], [1.397, 0.26, 12.824], [8.241, 10.263, 16.688], [8.247, 1.333, 18.875], [9.193, 3.318, 20.714], [2.301, 5.153, 16.806], [1.469, 1.261, 17.31], [7.784, 5.069, 21.197], [4.061, 3.211, 18.622], [9.196, 10.318, 20.714], [1.097, 5.07, 22.719], [9.199, 5.151, 17.211], [4.234, 10.376, 18.641], [1.097, 1.568, 22.725], [6.353, 8.57, 22.723], [6.67, 10.318, 20.906], [5.196, 3.319, 22.296], [0.743, 7.824, 12.611], [5.235, 4.734, 18.045], [6.672, 6.82, 20.911], [5.204, 10.317, 22.296], [1.42, 10.32, 20.909], [3.947, 10.316, 20.715], [1.027, 6.681, 16.35], [9.197, 6.82, 20.711], [2.594, 3.144, 13.044], [2.539, 8.57, 21.198], [2.533, 1.57, 21.198], [2.715, 1.553, 19.085], [6.728, 6.659, 17.639], [1.423, 6.821, 20.904], [0.276, 10.417, 18.192], [10.447, 3.318, 22.298], [0.795, 4.416, 15.24], [7.788, 8.569, 21.199], [1.103, 8.568, 22.721], [5.331, 8.764, 18.558], [3.474, 0.536, 16.895], [7.643, 2.959, 12.503], [7.102, 9.173, 12.426], [8.8, 5.074, 11.389], [3.339, 5.368, 15.181], [8.884, 7.7, 16.347], [9.142, 10.215, 18.812], [7.354, 6.678, 14.084], [7.072, 0.408, 12.324], [1.567, 0.091, 14.565], [3.348, 0.5, 14.302], [0.506, 8.848, 8.72], [7.06, 1.274, 17.361], [1.084, 1.703, 15.202], [5.826, 6.253, 15.002], [0.356, 0.452, 11.269], [8.002, 5.196, 14.954], [0.962, 3.108, 14.08]]}, "structure_after_r2SCAN": {"cell_angstrom": [10.5, 10.5, 28.0], "elements": "Si O Si O O O O O O Si O O Si O O O Si O O O Si O O O Si O O O O O Si O Si Si Si Si Si Si O O O O O Si Si O O O Si O O Si O Si Si O O Si O Si O O O O Si O O O O O Si O O Hf O O O O O O O O Hf Hf O Hf O O Hf O O O O O O O O O Hf Hf Hf Hf Hf Hf Hf O Hf O O O O O Hf Hf Hf Hf O O O Hf O O O Hf O O O Hf O O O O O Hf Hf O O O O Hf O Hf O O O O Al O O O Al Al O Al O Li Al O O Li O Al", "tags": "001010011000010001111111000001010000111000110110110101100110010001101110211221221112112121212112221212111221111211212211222211222212122112121221111111111111111111", "positions_angstrom": [[4.132, 8.754, 5.977], [2.688, 8.373, 5.275], [8.566, 9.13, 15.354], [7.721, 10.191, 6.338], [7.376, 8.66, 14.198], [3.812, 10.216, 6.585], [1.936, 1.716, 6.095], [3.751, 7.903, 9.501], [2.053, 1.826, 10.664], [5.612, 3.394, 6.689], [0.353, 2.418, 8.185], [10.269, 0.332, 6.691], [8.254, 7.881, 8.512], [9.324, 2.735, 10.373], [8.756, 3.938, 7.947], [3.432, 5.638, 8.395], [9.342, 2.672, 8.778], [4.003, 3.94, 10.598], [4.789, 4.832, 12.824], [6.06, 2.337, 10.588], [4.194, 8.767, 10.812], [6.382, 5.048, 10.235], [1.554, 9.644, 15.78], [1.454, 6.894, 10.188], [0.407, 1.832, 6.647], [3.043, 1.366, 8.364], [9.001, 9.326, 8.495], [4.945, 4.82, 6.265], [0.233, 7.231, 5.596], [8.873, 8.942, 11.823], [9.237, 6.753, 6.035], [1.142, 10.184, 9.475], [8.638, 3.799, 6.32], [2.546, 6.866, 9.02], [3.883, 5.871, 6.84], [1.753, 7.31, 6.122], [1.963, 7.12, 11.776], [6.501, 1.881, 12.122], [3.621, 10.348, 10.564], [9.83, 2.774, 5.819], [2.514, 5.866, 5.945], [5.71, 3.415, 8.293], [2.335, 5.587, 12.124], [3.432, 4.385, 12.083], [7.04, 8.724, 6.119], [3.26, 8.066, 11.952], [9.814, 9.446, 14.252], [8.46, 1.379, 8.3], [5.517, 3.707, 9.915], [10.265, 3.298, 12.755], [4.424, 7.41, 6.865], [9.818, 8.38, 12.976], [5.634, 8.903, 5.315], [7.49, 6.006, 10.961], [9.015, 3.531, 11.803], [9.16, 6.843, 7.658], [8.917, 5.226, 5.607], [2.365, 0.649, 9.632], [7.96, 7.163, 9.891], [3.354, 1.25, 6.796], [6.888, 8.104, 7.64], [9.29, 6.959, 13.56], [7.098, 3.296, 6.023], [4.581, 2.198, 6.284], [8.854, 0.055, 7.45], [5.557, 3.761, 15.174], [5.087, 1.954, 12.959], [1.863, 7.658, 7.742], [6.975, 6.802, 12.256], [5.696, 8.888, 11.271], [4.907, 5.073, 14.428], [8.114, 7.74, 5.372], [9.292, 1.564, 22.34], [4.554, 1.75, 15.201], [3.387, 6.892, 17.161], [6.483, 1.562, 22.39], [9.293, 5.067, 22.337], [8.268, 8.75, 18.783], [1.553, 3.313, 20.578], [4.048, 8.563, 22.341], [3.251, 3.054, 16.49], [0.492, 2.849, 17.583], [1.667, 8.29, 17.224], [10.587, 10.311, 21.966], [6.201, 0.99, 15.625], [6.991, 4.849, 16.437], [4.043, 1.569, 22.336], [0.219, 7.538, 18.236], [7.92, 1.564, 20.867], [5.613, 1.585, 18.134], [4.084, 6.812, 20.381], [8.107, 4.996, 18.858], [9.299, 8.565, 22.34], [7.785, 2.998, 16.818], [2.839, 8.945, 18.722], [4.04, 5.067, 22.341], [6.482, 5.062, 22.391], [4.078, 3.32, 20.381], [10.014, 5.878, 15.191], [5.337, 6.814, 21.966], [3.188, 1.213, 12.228], [2.672, 5.065, 20.865], [9.235, 3.365, 18.207], [8.861, 6.92, 18.182], [5.022, 6.881, 18.274], [6.803, 3.314, 20.577], [10.59, 6.814, 21.962], [2.775, 4.724, 18.588], [1.414, 0.283, 12.626], [8.348, 10.292, 16.497], [8.356, 1.359, 18.592], [9.329, 3.312, 20.383], [2.367, 5.117, 16.533], [1.586, 1.242, 17.067], [7.92, 5.064, 20.866], [4.181, 3.214, 18.316], [9.332, 10.312, 20.382], [1.233, 5.064, 22.388], [9.395, 5.162, 16.949], [4.376, 10.359, 18.323], [1.233, 1.563, 22.394], [6.489, 8.565, 22.392], [6.806, 10.313, 20.574], [5.332, 3.314, 21.964], [0.816, 7.92, 12.531], [5.341, 4.759, 17.779], [6.808, 6.815, 20.58], [5.34, 10.312, 21.965], [1.556, 10.314, 20.578], [4.083, 10.31, 20.383], [1.175, 6.704, 15.965], [9.333, 6.815, 20.38], [2.629, 3.168, 12.916], [2.675, 8.565, 20.866], [2.669, 1.564, 20.867], [2.852, 1.549, 18.771], [6.874, 6.673, 17.363], [1.559, 6.816, 20.572], [0.371, 10.428, 17.911], [10.583, 3.312, 21.967], [0.874, 4.4, 15.045], [7.925, 8.564, 20.868], [1.24, 8.562, 22.389], [5.486, 8.772, 18.193], [3.58, 0.495, 16.604], [7.654, 2.976, 12.488], [7.147, 9.193, 12.292], [8.774, 5.074, 11.334], [3.424, 5.317, 14.923], [8.995, 7.73, 16.095], [9.225, 10.231, 18.47], [7.407, 6.746, 13.971], [7.102, 0.428, 12.241], [1.621, 0.059, 14.34], [3.391, 0.468, 14.071], [0.471, 8.724, 8.839], [7.18, 1.303, 17.057], [1.147, 1.667, 14.991], [5.878, 6.286, 14.834], [0.317, 0.591, 11.153], [8.082, 5.25, 14.747], [1.022, 3.085, 13.929]]}, "run_times": ["melt and quench of 2 cells with the learned potential PET-MAD, 64 runs (162 atoms): 2,732 to 5,122 s each on 4 vCPUs (AMD EPYC, Intel Xeon).", "r²SCAN relaxation, 128 runs (162 atoms): 128 to 1,038 s each on 16 vCPUs (AMD EPYC, Intel Xeon).", "HSE06 single point, 4 runs (162 atoms): 562 to 957 s each on 16 vCPUs (AMD EPYC, Intel Xeon)."]}